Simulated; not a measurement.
{"formula": "Na2CdGe2S6", "space_group": "Cc", "property": "the gap in a hybrid whose share of exact exchange follows the crystal's screening", "method": {"name": "a dielectric-dependent hybrid, starting from the crystal as relaxed in r²SCAN", "program": "dft", "run_in": "DD-r²SCANH with spin–orbit coupling", "in_general": "DD-r²SCANH is r²SCAN with a share 1/ε∞ of exact exchange at every range. Elements beyond Ni bring spin–orbit coupling, except beside some lanthanides. Zero-point motion, narrowing wide gaps by up to 1 eV, is omitted. Allowing for both, over 39 solids (Riemelmoser et al., 2026, Nat. Commun. 17, 8323) its mean error was 0.1 eV for gaps under 4.5 eV and 0.4 above. HSE06 rivals it only below 2 eV. The DFT code gives the permittivity and the levels, and our own scripts find the band edges among them.", "caveats": ["This hybrid has no fitted number, but its authors chose r²SCAN as its base by agreement with measured band gaps, and this crystal may have been among those compared."]}, "notes": ["The DFT code calculated the crystal as relaxed in r²SCAN, with no atom moved, in the dielectric-dependent hybrid DD-r²SCANH, which here is r²SCAN with 22.8% exact exchange at every range."], "values": {"band_gap_by_DD-r²SCANH_in_eV": 4.25, "excess_of_the_least_direct_gap_over_the_band_gap_by_DD-r²SCANH_in_eV": 0, "electronic_permittivity_by_r²SCAN": 4.38}, "structure": {"cell": {"a": 7.338, "b": 12.692, "c": 11.657, "beta": 98.74}, "sites": [["Na", "4a", 0, 0.0091, 0], ["Na", "4a", 0.109, 0.3001, 0.6366], ["Cd", "4a", 0.1693, 0.2503, 0.2895], ["Ge", "4a", 0.0419, 0.6385, 0.512], ["Ge", "4a", 0.3565, 0.0234, 0.7637], ["S", "4a", 0.0962, 0.0553, 0.2746], ["S", "4a", 0.1125, 0.4327, 0.8468], ["S", "4a", 0.304, 0.3417, 0.1265], ["S", "4a", 0.3497, 0.1864, 0.8159], ["S", "4a", 0.3707, 0.2804, 0.485], ["S", "4a", 0.3908, -0.0012, 0.575]], "relaxed_in": "r²SCAN", "starting_structure": "a measured one from the Crystallography Open Database"}, "notes_on_the_results": {"notes": ["That share is the inverse of the electronic permittivity, which by perturbation theory in r²SCAN is 4.38, the mean of the principal values 4.10, 4.44 and 4.60.", "Band gap in DD-r²SCANH, with spin–orbit coupling: 4.25 eV, direct, at Γ. Without the coupling the band gap is the same. The change that the coupling makes was found on a coarser k-mesh."]}, "run_times": {"this_calculation": ["r²SCAN DFPT permittivity and Born charges with their ground state (22 atoms, 30 k-points, further k-points of its own for the field's response): 17 s on 16 vCPUs (AMD EPYC).", "r²SCAN-based global hybrid single point with band energies, 2 runs (22 atoms, bands at 5 k-points): 3.7 min (18 k-points) and 5.3 min (12 k-points) on 16 vCPUs.", "r²SCAN+SOC single point with band energies (22 atoms, 12 k-points, with a search for the band edges over many further k-points): 78 s on 16 vCPUs (AMD EPYC).", "r²SCAN-based global hybrid+SOC single point (22 atoms, 12 k-points): 7.5 min on 32 vCPUs (AMD EPYC).", "Together these used 6.8 vCPU-hours."]}}